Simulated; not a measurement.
{"formula": "Ag2InGaTe4", "space_group": "I-4", "property": "point defect", "of": {"defect": "Te vacancy"}, "method": {"name": "HSE06 supercell at one k-point, with the atoms held where r²SCAN+rVV10 left them after a search in PBEsol, and corrected for its size", "program": "VASP 6.6.1, with our DFT code for the band gap and the permittivities, and pydefect 0.10.1 for the correction", "known_error": "Seven anion vacancies' levels were 0.5 eV from measured ones on average."}, "notes": ["Charges from +2 to −2 were calculated, in a supercell of 48 atoms whose images lie 11.9 Å apart. There, at one mean-value k-point, away from Γ, VASP relaxed 14 defect structures with PBEsol, and then, with r²SCAN+rVV10, the best at each charge that the defect held. A relaxation stops, often at its first step in the second functional, once it is predicted to gain under 4 meV more in the first or 8 meV in the second, and that gain is counted. One that runs out of steps may have up to 50 meV left. The size correction (after Kumagai and Oba) uses a static permittivity of 11.9 to 12.5 by axis.", "Only the nearest neighbours are listed, so longer bonds may be left out.", "The remaining notes are on the crystal's structure and ground state.", "r²SCAN+rVV10 puts Cu's and Ag's filled d levels too high, so such a compound's gap is typically 0.6 to 1.1 eV too narrow, and can close.", "With spin–orbit coupling a gap in r²SCAN+rVV10 is usually too narrow, so it needn't be nearer the real one than the gap without."], "caution": "Some of these results are doubtful; see the notes after them.", "structure": {"cell": {"a": 6.398, "c": 12.418}, "sites": [["Ag", "2a", 0, 0, 0], ["Ag", "2c", 0, 0.5, 0.25], ["In", "2b", 0, 0, 0.5], ["Ga", "2d", 0, 0.5, 0.75], ["Te", "8g", 0.2373, 0.2573, 0.8697]], "relaxed_in": "r²SCAN+rVV10", "starting_structure": "a calculated one from the Materials Project"}, "values": {"host_band_gap_eV": 1.13, "stable_charges": [2, 0, -2], "further_charges_may_be_stable": true, "transition_levels": [{"charges": "+2/0", "above_valence_band_eV": 0.33, "below_conduction_band_eV": 0.8}, {"charges": "0/-2", "above_valence_band_eV": 0.87, "below_conduction_band_eV": 0.26}]}, "ground_state": {"method": "r²SCAN+rVV10", "program": "our DFT code", "energy_above_hull_meV_per_atom": 2, "magnetic_order": "none"}, "notes_on_the_results": {"notes": ["VASP then ran HSE06 on five of the defect's structures and on the perfect cell, with the atoms held. Those are the states that were stable in r²SCAN or might become so, and the hybrid hasn't tested any other charge. The valence-band top is the perfect cell's highest level, moved by r²SCAN's step from its k-point to the true top, and the gap of 1.1 eV is HSE06's by our DFT code. These values leave out spin–orbit coupling, which narrows the ground state's gap by 0.19 eV.", "As the Fermi level rises through the gap, the defect's charge goes from +2 to 0, then −2. (+2/0) lies 0.33 eV above the valence-band top and 0.80 eV below the conduction-band bottom. It takes more than one electron at once (negative U), and there the charge +1 lies 0.54 eV higher. (0/−2) lies 0.87 eV above the valence-band top and 0.26 eV below the conduction-band bottom. It takes more than one electron at once, but there the charge −1 lies 0.01 eV higher, so near that a negative U isn't shown.", "Counting from the valence-band top, the study from r²SCAN+rVV10's energies, in the same gap, has (+2/0) at 0.16 eV; (0/−1) at 0.49 eV; (−1/−2) at 0.88 eV.", "At a charge of +2, its nearest Ga (at first 2.63 Å away) moves about 0.7 Å outwards, its 2 nearest Ag (at first 2.77 Å away) move about 0.65 Å outwards, and its nearest In (at first 2.80 Å away) moves about 0.8 Å outwards. At a charge of 0, its nearest Ga (at first 2.63 Å away) moves about 0.4 Å inwards, its 2 nearest Ag (at first 2.77 Å away) move about 0.6 Å outwards, and its nearest In (at first 2.80 Å away) moves about 0.8 Å inwards. At a charge of −2, one Ag atom nearby moves 1.5 Å towards the site, and then has 1 Ga at 2.58 Å, 1 Ag at 2.88 Å, 1 In at 2.96 Å and 2 Te at 3.04 to 3.10 Å, while one other Ag atom moves 0.8 Å towards the site.", "That near the conduction-band bottom, and at so high a charge, (0/−2) may not lie in the gap at all, given the error of the correction for the cell's size."]}, "run_times": {"this_property": ["Our DFT code, r²SCAN single point, 2 runs (8 atoms): 10 s (36 k-points) and 18 s (144 k-points) on 4 vCPUs (AMD EPYC).", "Our DFT code, r²SCAN single point with band energies, 3 runs (8 atoms): from 9 s (75 k-points, bands at 4 k-points) to 27 s (5×5×5 k-mesh, bands at 80 k-points) on 4 vCPUs (AMD EPYC), summing to 49 s.", "Our DFT code, HSE06 single point, 2 runs (8 atoms, 75 k-points): 35 to 38 s each on 16 vCPUs (AMD EPYC).", "Our DFT code, r²SCAN DFPT Γ-point phonons, permittivity and Born charges with their ground state (8 atoms, 144 k-points, further k-points of its own for the field's response): 1.9 min on 16 vCPUs (AMD EPYC).", "pydefect, finite-size charge corrections, 18 runs: 2 to 3 s each on 4 vCPUs (AMD EPYC), summing to 39 s.", "Its runs, timed or not, include those on the perfect crystal, and the semilocal search for the defect's structures."]}}